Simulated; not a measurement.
{"formula": "Pm2Cl3", "space_group": "C2/m", "property": "refractive index and optical absorption", "method": {"name": "r²SCAN+rVV10 by independent particles, moved to HSE06's gap, without excitons, local fields, phonons or spin–orbit coupling", "program": "our DFT code", "known_error": "We have no test with 4f electrons held in the core, and in our tests on 54 other crystals with direct gaps over 1.2 eV, it missed the refractive index measured below the gap by 3% on average."}, "notes": ["The 4f electrons of Pm are held in the core, so every transition from or to them is missing, and the real crystal can absorb light below these onsets.", "The onsets share the error of HSE06's gap. In our tests on six semiconductors with 4f electrons in the core, HSE06's gap was narrower than the measured one, mostly an edge of absorption, by 0.35 eV on average and by up to 0.6.", "Coordinates of k are in the reciprocal axes of the conventional cell.", "The remaining notes are on the crystal's structure and ground state.", "Pm is calculated as trivalent, with its 4f electrons held in the core, so their moment and levels are left out. Its PAW file is pslibrary's, regenerated with an added f projector that was set by agreement with VASP.", "Going by its neighbours Nd and Sm, Pm is probably divalent in salts such as its diiodide, but is held trivalent here. This crystal's salt-forming anions can't take three electrons from each Pm, so it may really hold Pm²⁺, with another gap, volume and energy, or lie above a mixture that does."], "values": {"refractive_index_at_long_wavelengths": 2.77, "electronic_permittivity": 7.7, "refractive_index_at_589_nm": 2.05, "refractive_index_at_589_nm_by_polarisation": {"along b": 2.03, "at 15° from a": 1.97, "at 42° from c": 2.69}, "birefringence_at_long_wavelengths": 0.182, "birefringence_at_589_nm": 0.726, "abbe_number": null, "onset_of_direct_absorption_at_1_per_μm_eV": 1.17, "onset_above_band_gap_eV": 0.09, "onset_of_direct_absorption_at_10_per_μm_eV": 1.45, "direct_absorption_at_589_nm_per_μm": 32, "efficiency_of_an_ideal_solar_cell_0.5_μm_thick_by_direct_absorption_percent": 29.9}, "structure": {"cell": {"a": 15.289, "b": 3.967, "c": 10.276, "beta": 117.09}, "sites": [["Pm", "4i", 0.0917, 0, 0.4454], ["Pm", "4i", 0.3608, 0, 0.2034], ["Cl", "4i", 0.1562, 0, 0.0119], ["Cl", "4i", 0.269, 0, 0.382], ["Cl", "4i", 0.4504, 0, 0.7696]], "relaxed_in": "r²SCAN+rVV10", "starting_structure": "a calculated one from the Open Quantum Materials Database"}, "ground_state": {"method": "r²SCAN+rVV10", "program": "our DFT code", "energy_above_hull_meV_per_atom": 0, "magnetic_order_without_4f_moments": "none"}, "notes_on_the_results": {"notes": ["Every transition is moved up by 0.43 eV, which makes the least direct gap 1.17 eV, as in HSE06. The band gap in HSE06 is 1.08 eV, and without phonons nothing is absorbed between the two.", "The transition across r²SCAN+rVV10's least direct gap, at a point near k = (0.98, 0.44, −0.02), is weak: its Kane energy 2|p|²/m is 0.05 eV, as a mean over polarisations. No transition at that point up to 3.0 eV higher has a mean Kane energy of 1 eV.", "Some polarisation reaches 1 per μm at 1.17 eV, and at 1.32 eV all of them do, a spread of 0.15 eV. The first polarisation lies along b and the last at 12° from c, 90° apart.", "Up to 8 eV, the mean ε₂, smoothed by 0.1 eV, has 5 peaks, of which the lowest in energy and the most prominent are 7.6 at 1.6 eV, 7.7 at 2.0 eV, 4.7 at 3.2 eV and 3.4 at 5.0 eV.", "Light of 589 nm lies above the direct gap, so the index there is the real part of a complex one, which we haven't tested and which can change fast with the wavelength. The mean index doesn't rise from 656 nm to 486, where it is 3.11 and 2.01, so it has no Abbe number.", "Sunlight (AM1.5G) offers 44.5 mA/cm² above the band gap of 1.08 eV, of which a film 500 nm thick on a mirror, with no reflection at its front, absorbs 41.3 by direct transitions. With only the radiative loss of a perfect absorber with that gap, a film's efficiency would be 29.9%."]}, "run_times": {"this_property": ["Our DFT code, HSE06 single point with band energies (10 atoms, 81 k-points, bands at 10 k-points): 9.3 min on 16 vCPUs (Intel Xeon).", "Our DFT code, r²SCAN+rVV10 single point with independent-particle optics (10 atoms, 120 k-points, 60-point k-mesh for the optics, 113 bands, k·p interpolation between the k-points): 89 s on 4 vCPUs (Intel Xeon).", "Our DFT code, r²SCAN+rVV10 single point with independent-particle optics (10 atoms, 120 k-points, 1 k-point for the optics, 36 empty bands): 42 s on 4 vCPUs (Intel Xeon).", "Together these used 2.6 vCPU-hours."]}}